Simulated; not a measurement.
{"formula": "MnZr3Se6", "space_group": "R-3", "property": "band gap", "method": {"name": "HSE06, without phonons or spin–orbit coupling", "program": "dft", "known_error": "In our tests HSE06 left no gap in two magnets that are measured to have one of about 1 eV or more."}, "notes": ["The calculation keeps the crystal's symmetry, so it could miss a gap that needs orbitals or charges to order, or atoms to pair.", "The remaining notes are on the crystal's structure and ground state.", "Without a U, r²SCAN can turn an insulating sulfide or selenide with moments into a metal, as r²SCAN did GaV₄S₈ in our tests, though most such metals had no gap in HSE06 either.", "r²SCAN can give a metal moments that are too large, or that the real one lacks, and can choose the wrong order."], "structure": {"cell": {"a": 6.52, "c": 19.052}, "sites": [["Mn", "3a", 0, 0, 0], ["Zr", "3b", 0, 0, 0.5], ["Zr", "6c", 0, 0, 0.1674], ["Se", "18f", 0.0001, 0.3319, 0.5855]], "relaxed_in": "r²SCAN", "starting_structure": "a guess, made by putting other elements into another crystal's structure, and relaxing or resizing it with learned potentials"}, "values": {"band_gap_eV": 0.0}, "ground_state": {"method": "r²SCAN", "program": "dft", "energy_above_hull_meV_per_atom": 0, "band_gap_eV": 0.0, "magnetic_order": "antiferromagnetic"}, "run_times": {"this_property": ["HSE06 single point with band energies, 2 runs (20 atoms, 32 k-points, bands at 5 k-points, spin-polarised): 3.0 to 3.5 min each on 32 vCPUs (AMD EPYC).", "PBEsol+U single point, 2 runs (20 atoms, 6 k-points, spin-polarised): 14 to 16 s each on 4 vCPUs (AMD EPYC).", "PBEsol+U search for the lowest filling of the orbitals (20 atoms, 6 k-points, spin-polarised, light settings): 20 s on 4 vCPUs (AMD EPYC).", "Together these used 3.5 vCPU-hours."]}}